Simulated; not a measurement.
{"formula": "CaYCuSi3", "space_group": "Fmmm", "property": "Bader charges", "method": {"name": "r²SCAN, with Bader's analysis of the density", "program": "our DFT code", "known_error": "In our tests on over 100 crystals, our DFT code's and VASP's mean charges of an element differed by 0.01 e in the median, and by about 0.3 e at most, in perchlorates, where our DFT code's match a calculation with all the electrons."}, "notes": ["A Bader charge is not an oxidation state: in a salt it's usually smaller, and in an alloy it also counts how the atoms share the space.", "Our own script averages the atoms' charges, and gives any maximum of the density on a bond between two like atoms of a non-metal or metalloid to those atoms.", "Electrons between the atoms, as in an electride, count as an atom's unless the density has a maximum there."], "structure": {"cell": {"a": 7.98, "b": 8.337, "c": 13.916}, "sites": [["Ca", "8f", 0.25, 0.25, 0.25], ["Y", "8h", 0, 0.2429, 0], ["Cu", "8i", 0, 0, 0.3331], ["Si", "8i", 0, 0, 0.1673], ["Si", "16n", 0.2438, 0, 0.4164]], "relaxed_in": "r²SCAN", "starting_structure": "a calculated one from the Open Quantum Materials Database"}, "values": {"mean_charges_e": {"Ca": 1.38, "Y": 1.67, "Cu": -0.68, "Si": -0.79}, "mean_basin_volumes_Å3": {"Ca": 13.4, "Y": 16.1, "Cu": 18.8, "Si": 22.4}}, "ground_state": {"method": "r²SCAN", "program": "our DFT code", "energy_above_hull_meV_per_atom": 18, "magnetic_order": "none"}, "run_times": {"this_property": ["Our DFT code, r²SCAN single point with Bader charges (12 atoms, 400 k-points): 6 s on 16 vCPUs (AMD EPYC)."]}}